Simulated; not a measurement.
{"formula": "CsRbCN2", "space_group": "Cm", "property": "band gap", "method": {"name": "HSE06, without phonons or spin–orbit coupling, but for the values that name the coupling", "program": "dft", "known_error": "In our tests on 150 semiconductors to which it gave 1 to 4 eV, HSE06 missed the measured gap by 0.3 eV on average, and was up to about 1 eV too narrow in ionic ones."}, "notes": ["Coordinates of k are in the reciprocal axes of the conventional cell."], "values": {"band_gap_eV": 3.94, "gap_type": "indirect", "valence_top_at": "zone-boundary point k = (1, 0, −0.5)", "conduction_bottom_at": "Γ", "least_direct_gap_eV": 4.03, "least_direct_gap_at": "Γ", "band_gap_with_spin_orbit_eV": 3.94}, "structure": {"cell": {"a": 6.283, "b": 6.169, "c": 6.134, "beta": 108.14}, "sites": [["Cs", "2a", 0, 0, 0], ["Rb", "2a", 0.3581, 0, 0.578], ["C", "2a", 0.6714, 0, 0.2892], ["N", "2a", 0.5221, 0, 0.1021], ["N", "2a", 0.8219, 0, 0.4763]], "relaxed_in": "r²SCAN", "starting_structure": "a calculated one from the Open Quantum Materials Database"}, "ground_state": {"method": "r²SCAN", "program": "dft", "energy_above_hull_meV_per_atom": 13, "band_gap_eV": 3.28, "magnetic_order": "none"}, "notes_on_the_results": {"notes": ["Spin–orbit coupling doesn't change the gap in r²SCAN on this structure, and so is taken not to change HSE06's."]}, "run_times": {"this_property": ["HSE06 single point with band energies (5 atoms, 45 k-points, bands at 3 k-points): 14 s on 16 vCPUs (Intel Xeon).", "r²SCAN+SOC single point with band energies (5 atoms, 100 k-points, with a search for the band edges over many further k-points): 16 s on 16 vCPUs (Intel Xeon).", "Together these used 8.0 vCPU-minutes.", "Of these, the runs added for a study of the band edges with spin–orbit coupling (methods run: r²SCAN+SOC) used 4.3 vCPU-minutes.", "A calculation may also rest on runs that weren't added for it."]}}